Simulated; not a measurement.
{"formula": "RbNaTiO3", "space_group": "C2/c", "property": "electric field gradients and quadrupole couplings", "method": {"name": "r²SCAN", "program": "dft", "known_error": "In our tests on 74 crystals, 83 quadrupole couplings of various elements lay typically 10% from the measured ones, and within 25% four times in five, though small ones can be far off."}, "notes": ["The gradients are for atoms at rest. Vzz is the tensor's principal value of largest size. A coupling is the size of eQVzz/h, for the isotope's tabulated quadrupole moment Q (Stone, IAEA, INDC(NDS)-0833, 2021). A site's number counts its element's sites in the structure's order.", "The remaining notes are on the crystal's structure and ground state.", "In a wide-gap oxide of Ti, V, Nb, Ta, Mo or W, the gap in r²SCAN is typically 0 to 15% below the measured edge of absorption, by our tests."], "structure": {"cell": {"a": 5.879, "b": 10.965, "c": 5.54, "beta": 92.3}, "sites": [["Rb", "4e", 0, 0.2326, 0.25], ["Na", "4e", 0, 0.9244, 0.25], ["Ti", "4e", 0, 0.5517, 0.25], ["O", "4e", 0, 0.7118, 0.25], ["O", "8f", 0.2146, 0.4924, 0.4985]], "relaxed_in": "r²SCAN", "starting_structure": "a calculated one from the Materials Project"}, "values": {"sites": {"Rb": {"Vzz_1e21_V_per_m2": 6.95, "asymmetry": 0.19, "isotope": "87Rb", "quadrupole_coupling_size_MHz": 22.4, "highest_NQR_line_MHz": 11.3}, "Na": {"Vzz_1e21_V_per_m2": -0.84, "asymmetry": 0.1, "Vzz_axis": "along a", "isotope": "23Na", "quadrupole_coupling_size_MHz": 2.1, "highest_NQR_line_MHz": 1.05}, "Ti": {"Vzz_1e21_V_per_m2": -1.92, "asymmetry": 0.75, "isotope": "49Ti", "quadrupole_coupling_size_MHz": 11.5, "highest_NQR_line_MHz": 2.31}, "O1": {"Vzz_1e21_V_per_m2": -0.58, "asymmetry": 0.14, "isotope": "17O", "quadrupole_coupling_size_MHz": 0.362, "highest_NQR_line_MHz": 0.108}, "O2": {"Vzz_1e21_V_per_m2": 0.57, "asymmetry": 0.1, "isotope": "17O", "quadrupole_coupling_size_MHz": 0.352, "highest_NQR_line_MHz": 0.105}}}, "ground_state": {"method": "r²SCAN", "program": "dft", "energy_above_hull_meV_per_atom": 0, "magnetic_order": "none"}, "run_times": {"this_property": ["r²SCAN single point with electric field gradients (12 atoms, 240 k-points): 13 s on 4 vCPUs (AMD EPYC)."]}}